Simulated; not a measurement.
{"title": "Electromigration: the electrons' wind on dissolved Sb as it jumps into a vacancy of Ir", "method": "Plane-wave PAW DFT, at 570 eV with a Fermi–Dirac smearing of 0.1 eV and no spin–orbit coupling, in a cell of 64 sites at the cold lattice. r²SCAN relaxed this named jump's ends, from shaken starts, and its path, by a nudged elastic band of five images, and searched its start and top for lower electronic states. Other routes through the crystal weren't searched here. On a spline through that band, and with no further relaxation, 9 images (half of them by symmetry) gave self-consistent Hamiltonians on 5×5×5 k-points, which the program projected on s, p and d orbitals on 2×2×2. The highest energy is that of a parabola through the top three. The wind is from our own script, and not from that program. It sets each Hamiltonian into the infinite crystal, solves for the scattered waves at the Fermi level (broadened by 0.06 eV) to all orders, fills them as a current would with one relaxation time for all, and sums their work on the atom and its yielding neighbours. Between images it interpolates the Hamiltonians by a cubic, and takes more points of that wherever the force peaks. PBEsol, RPBE and LAK take the same path, scaled to each one's own volume of the crystal, and start from the same spin state. This is a jump in the bulk, whereas atoms in a thin line mostly move along its boundaries and faces. LAK's energies aren't given.", "our tests": "From cells of 64 sites to ones of 108 or 125, r²SCAN's K changed by 1 to 11% for the own atoms of Al, Cu and Mo, by 9 µΩ·cm (over half of a value near zero) for Rh's, and by 40% for Ni in NiAl. From about 100 sites to twice as many, it changed by 7% for that jump and by 4% for one of Al in CuAl2. Twice as many images changed it by 2% or less for Mn in Cu and Nb in Al3Nb, by 3 and 12 µΩ·cm (17% and nearly all, of values near zero) for Ir in IrAl and Rh in RhSi, and by 6 to 48% for Co in Cu, Rh, Ir, W and Co2Si, whose electronic state seems to switch on the way. A band of 11 images changed it by at most 5% in five crooked jumps, and twice the broadening raised Mo's by 11%. On unrelaxed jumps in PBEsol, a rough second route through the program's own linear response gave the force at the top within about 15% in Cu and Al and 35% in Mo. The single relaxation time is untested, and matters most where electrons and holes nearly cancel.", "lab check": "This method missed its lab check. Against 14 firmly measured effective charges times resistivities, nearly all in noble or simple metals, the main method had the wrong sign in 1 (sodium, whose cold cell distorted), and erred by a factor of 1.7 on average, with a wrong sign counted as tenfold. Against 14 less certain ones it had the wrong sign in 4, and the factor was 3.3. In transition metals its sign was wrong in 3 of 4. Most measurements include the direct force, and laboratories differ severalfold. We found none for Ru, Mo, Rh, Ir, W or a compound.", "host": {"formula": "Ir", "structure": "fcc", "space group": "Fm-3m (225)", "a, b and c in r²SCAN, Å": [3.846, 3.846, 3.846]}, "jump": {"sites": "from the Ir site to another", "length, Å": 2.72, "in units of a, b and c": [0.0, 0.5, 0.5]}, "result": {"about": "K is the current's work over the whole jump, divided by the jump's length, the charge e and the current density. It's negative where the atom is pushed along the electrons' flow, towards the anode, and K over the metal's resistivity is the wind's part of this jump's effective charge Z*. The field's direct force isn't in it. An element's measured Z* combines all the jumps that carry it through the crystal, and a solute's also has the flow of vacancies around it.", "the wind's coefficient K, in µΩ·cm, for a current along the jump": {"r²SCAN": 81, "PBEsol": 81, "RPBE": 80, "LAK": 82}, "K with the Fermi level 0.05 eV lower and higher, in r²SCAN": [83, 80], "direction": "As calculated, with the current along the jump, the wind pushes it against the electrons' flow in each method, and their range is 2% of their mean. K's real sign may be the opposite, since this method often had the wrong sign against the few, uncertain measurements in transition metals.", "the size of its mean force at 10 MA/cm², in r²SCAN, eV/µm": 0.081, "the highest energy over the start, with no current, eV": {"r²SCAN": 0.78, "PBEsol": 0.78, "RPBE": 0.68}, "rates": {"about": "The common logarithm of (kT/h) exp(−E/kT), per second, for this jump once the vacancy is there, with the highest energy as E. The prefactor is assumed, so it may be a power of ten or two off. In our tests, larger cells changed such barriers by up to 7%, or by up to about 2.5 powers of ten at 105 °C.", "105 °C": {"r²SCAN": 2.5, "PBEsol": 2.5, "RPBE": 3.8}, "400 °C": {"r²SCAN": 7.3, "PBEsol": 7.3, "RPBE": 8.1}}}, "along the path, in r²SCAN": {"the atom's progress along the jump at each image, Å": [0.19, 0.47, 0.76, 1.06, 1.36, 1.66, 1.96, 2.25, 2.53], "energy at each image, eV": [0.0, 0.14, 0.42, 0.68, 0.78, 0.68, 0.42, 0.14, 0.0], "K in each stretch between images, µΩ·cm": [180, 117, 58, 32, 32, 58, 116, 180], "its nearest atoms in r²SCAN, Å": {"at the start": ["4 Ir at 2.69", "2 Ir at 2.77", "4 Ir at 2.85", "1 Ir at 2.89"], "at the top": ["4 Ir at 2.51"]}, "the whole defect's resistivity, µΩ·cm per at.%": {"by our script, with Ziman's formula, along the jump": {"at the start": 6.33, "at the middle image": 6.51}}}, "series": ["The electrons' wind on dissolved Sb in conductors for wiring", "The electrons' wind on atoms that jump 2.72 Å into a vacancy of Ir"], "structures, in r²SCAN": {"crystal": {"primitive vectors, Å": [[0.0, 1.9228, 1.9228], [1.9228, 0.0, 1.9228], [1.9228, 1.9228, 0.0]], "atoms, Å": ["Ir 0 0 0"], "supercell, in primitive vectors": [[4, 0, 0], [0, 4, 0], [0, 0, 4]]}, "the jump's two sites, Å": [[0.0, 0.0, 0.0], [0.0, 1.9228, 1.9228]], "the atom and its nearest at the start, from its first site": ["Sb 0 0.136 0.136", "Ir -1.975 -0.003 1.959", "Ir 1.975 1.959 -0.003", "Ir 1.976 -0.003 1.96", "Ir -1.975 1.959 -0.003", "Ir 0 1.962 -1.946", "Ir -0.001 -1.947 1.962", "Ir 1.947 -1.942 0.003", "Ir -1.947 -1.943 0.003", "Ir -1.947 0.003 -1.943", "Ir 1.947 0.003 -1.942", "Ir 0 -1.911 -1.91", "Ir 0 0.009 3.836", "Ir 0.001 3.836 0.008", "Ir -3.844 0.001 0", "Ir 3.844 0 0", "Ir 0 -3.833 -0.004", "Ir 0 -0.004 -3.834"], "the atom and its nearest at the top, from its first site": ["Sb 0 0.961 0.962", "Ir 2.055 1.977 -0.053", "Ir 2.056 -0.054 1.976", "Ir -2.056 -0.054 1.976", "Ir -2.055 1.976 -0.054", "Ir 0 -0.001 3.847", "Ir -0.001 -1.925 1.925", "Ir 0 1.924 -1.924", "Ir 0 3.848 -0.002", "Ir 1.911 -1.904 -0.003", "Ir -1.912 -1.904 -0.003", "Ir 1.912 3.827 1.926", "Ir -1.912 1.927 3.827", "Ir -1.911 3.827 1.926", "Ir 1.911 -0.004 -1.904", "Ir -1.912 -0.004 -1.905", "Ir 1.912 1.927 3.828", "Ir 0 -1.895 -1.895", "Ir 0 3.818 3.817"]}, "run_times": ["r²SCAN relaxation of the perfect crystal (1 atoms): 4 s on 8 vCPUs (AMD EPYC).", "r²SCAN relaxations and nudged elastic band in the DFT code (63 atoms): 4,810 s on 16 vCPUs (AMD EPYC).", "r²SCAN single points along a jump, with their models in local orbitals, in the DFT code (63 atoms): 736 s on 16 vCPUs (AMD EPYC).", "PBEsol stresses of the perfect crystal, for its volume, in the DFT code (1 atoms): 7 s on 8 vCPUs (AMD EPYC).", "PBEsol single points along a jump, with their models in local orbitals, in the DFT code (63 atoms): 763 s on 16 vCPUs (Intel Xeon).", "RPBE stresses of the perfect crystal, for its volume, in the DFT code (1 atoms): 7 s on 8 vCPUs (AMD EPYC).", "RPBE single points along a jump, with their models in local orbitals, in the DFT code (63 atoms): 651 s on 16 vCPUs (AMD EPYC).", "LAK stresses of the perfect crystal, for its volume, in the DFT code (1 atoms): 8 s on 8 vCPUs (AMD EPYC).", "LAK single points along a jump, with their models in local orbitals, in the DFT code (63 atoms): 1,189 s on 16 vCPUs (Intel Xeon).", "r²SCAN residual resistivity in the DFT code (63 atoms): 111 s on 16 vCPUs (AMD EPYC)."]}